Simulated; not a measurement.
{"material": "amorphous Nb₀.₆La₀.₄O₂.₁ on GaN", "family": "amorphous insulators on GaN and silicon carbide", "design": {"channel": "GaN", "host": "Nb", "guest": "La", "share": 0.4, "nitrogen": 0}, "what": "one periodic stack of amorphous Nb₀.₆La₀.₄O₂.₁ and GaN(0001), with two interfaces", "formula": "Ga120La13Nb19H18N120O76", "method": "Quenched from the melt with the learned potential PET-MAD, and partly relaxed in r²SCAN with the channel's inner planes held. The barriers use this stack's line-up, HSE06 edges for the channel, and dielectric-dependent PBE0 edges for the vibrating glass. The channel is two mirrored halves, whose backs are capped with hydrogen and face each other across a gap.", "check_against_measurements": {"summary": "Barriers for holes were compared with 18 photoemission values from three groups, mostly of simple oxides on GaN. A change of insulator within one group's values was 0.63 eV off, against 1.03 eV for predicting no change, but among the metal oxides alone it was hardly better than predicting no change. Barriers for electrons failed the same check (1.6 eV off, no better than no change), and oxynitrides, the interface's own dipole and the other properties are unchecked.", "properties": {"barrier for holes": {"bar": "missed, with an error in a change of 0.63 eV, where 0.5 was allowed and predicting no change gives 1.03", "least_change_taken_as_resolved": "0.65 eV"}}, "failed": {"barrier for electrons": "an error in a change of 1.63 eV, against a bar of 0.50 and 1.60 for predicting no change"}}, "known_limit": "Against 12 measured cases on GaN and SiC, ten of this method's conduction edges were within about 0.8 eV, as often high as low. MgO's was about 3 eV too low, and that of an oxide of Al and Ti 1.5 eV too high. So a change in the barrier for electrons between insulators was no better than predicting none.", "caveats": ["By our own rule, a cell is partly crystallised if its cations' strongest Bragg peak is over half a perfect crystal's. Glassy ones have 0.15 to 0.4 of it, and some lie between.", "The hybrid's gaps of these glasses can miss those of real films by about 2 eV either way. Silica's is 9.9 eV against a measured 8.9 (Afanas'ev and Stesmans, 2000), and MgO's barriers on GaN are 2.3 eV for holes and 0.1 for electrons, against a measured 1.2 and 2.8 (Supardan and colleagues, 2019)."], "quench_ps": 14.1, "partly_crystallised": false, "strongest_bragg_peak_of_the_cations": 0.287, "barriers_ev": {"electrons": 0.815, "holes": 1.217}, "r2scan_gap_at_one_k_point_ev": 2.245, "largest_force_left_ev_angstrom": 0.13, "structure_from_learned_potential": {"lattice_angstrom": [[9.567, 5.524, 0.0], [-9.567, 5.524, 0.0], [0.0, 0.0, 46.973]], "sites_fractional": [["Ga", 0.9985, 0.4993, 0.5993], ["Ga", 0.1689, 0.8376, 0.5976], ["Ga", 0.0039, 0.0003, 0.5968], ["Ga", 0.1668, 0.3374, 0.5995], ["Ga", 0.3319, 0.6678, 0.597], ["Ga", 0.3356, 0.1715, 0.5975], ["Ga", 0.5002, 0.4998, 0.5951], ["Ga", 0.6651, 0.8317, 0.5942], ["Ga", 0.5023, 0.0017, 0.5965], ["Ga", 0.6685, 0.3338, 0.6], ["Ga", 0.8332, 0.6669, 0.5963], ["Ga", 0.8341, 0.1604, 0.5972], ["N", 0.1636, 0.6674, 0.5845], ["N", 0.3356, 0.0042, 0.5839], ["N", 0.1666, 0.1708, 0.5845], ["N", 0.3314, 0.5015, 0.5836], ["N", 0.4978, 0.8325, 0.5829], ["N", 0.5033, 0.3331, 0.5836], ["N", 0.6658, 0.6654, 0.5826], ["N", 0.8368, 0.9972, 0.5826], ["N", 0.6698, 0.1669, 0.5842], ["N", 0.8342, 0.499, 0.5843], ["N", 0.003, 0.8353, 0.5834], ["N", 0.9996, 0.333, 0.585], ["Ga", 0.1655, 0.6664, 0.5425], ["Ga", 0.3335, 0.0007, 0.5422], ["Ga", 0.1667, 0.1677, 0.5425], ["Ga", 0.3324, 0.4999, 0.5421], ["Ga", 0.4992, 0.8331, 0.5415], ["Ga", 0.5011, 0.3327, 0.5422], ["Ga", 0.6667, 0.6662, 0.5413], ["Ga", 0.8345, 0.0003, 0.5415], ["Ga", 0.6673, 0.1673, 0.5425], ["Ga", 0.8334, 0.499, 0.5427], ["Ga", 0.0006, 0.8337, 0.5419], ["Ga", 0.0004, 0.3337, 0.5428], ["N", 0.0, 0.5, 0.5284], ["N", 0.1667, 0.8333, 0.5284], ["N", 0.0, 0.0, 0.5284], ["N", 0.1667, 0.3333, 0.5284], ["N", 0.3333, 0.6667, 0.5284], ["N", 0.3333, 0.1667, 0.5284], ["N", 0.5, 0.5, 0.5284], ["N", 0.6667, 0.8333, 0.5284], ["N", 0.5, 0.0, 0.5284], ["N", 0.6667, 0.3333, 0.5284], ["N", 0.8333, 0.6667, 0.5284], ["N", 0.8333, 0.1667, 0.5284], ["Ga", 0.0, 0.5, 0.4867], ["Ga", 0.1667, 0.8333, 0.4867], ["Ga", 0.0, 0.0, 0.4867], ["Ga", 0.1667, 0.3333, 0.4867], ["Ga", 0.3333, 0.6667, 0.4867], ["Ga", 0.3333, 0.1667, 0.4867], ["Ga", 0.5, 0.5, 0.4867], ["Ga", 0.6667, 0.8333, 0.4867], ["Ga", 0.5, 0.0, 0.4867], ["Ga", 0.6667, 0.3333, 0.4867], ["Ga", 0.8333, 0.6667, 0.4867], ["Ga", 0.8333, 0.1667, 0.4867], ["N", 0.1667, 0.6667, 0.4731], ["N", 0.3333, 1.0, 0.4731], ["N", 0.1667, 0.1667, 0.4731], ["N", 0.3333, 0.5, 0.4731], ["N", 0.5, 0.8333, 0.4731], ["N", 0.5, 0.3333, 0.4731], ["N", 0.6667, 0.6667, 0.4731], ["N", 0.8333, 1.0, 0.4731], ["N", 0.6667, 0.1667, 0.4731], ["N", 0.8333, 0.5, 0.4731], ["N", 0.0, 0.8333, 0.4731], ["N", 1.0, 0.3333, 0.4731], ["Ga", 0.1667, 0.6667, 0.4314], ["Ga", 0.3333, 1.0, 0.4314], ["Ga", 0.1667, 0.1667, 0.4314], ["Ga", 0.3333, 0.5, 0.4314], ["Ga", 0.5, 0.8333, 0.4314], ["Ga", 0.5, 0.3333, 0.4314], ["Ga", 0.6667, 0.6667, 0.4314], ["Ga", 0.8333, 1.0, 0.4314], ["Ga", 0.6667, 0.1667, 0.4314], ["Ga", 0.8333, 0.5, 0.4314], ["Ga", 0.0, 0.8333, 0.4314], ["Ga", 1.0, 0.3333, 0.4314], ["N", 0.0, 0.5, 0.4178], ["N", 0.1667, 0.8333, 0.4178], ["N", 0.0, 0.0, 0.4178], ["N", 0.1667, 0.3333, 0.4178], ["N", 0.3333, 0.6667, 0.4178], ["N", 0.3333, 0.1667, 0.4178], ["N", 0.5, 0.5, 0.4178], ["N", 0.6667, 0.8333, 0.4178], ["N", 0.5, 0.0, 0.4178], ["N", 0.6667, 0.3333, 0.4178], ["N", 0.8333, 0.6667, 0.4178], ["N", 0.8333, 0.1667, 0.4178], ["Ga", 0.0, 0.5, 0.3762], ["Ga", 0.1667, 0.8333, 0.3762], ["Ga", 0.0, 0.0, 0.3762], ["Ga", 0.1667, 0.3333, 0.3762], ["Ga", 0.3333, 0.6667, 0.3762], ["Ga", 0.3333, 0.1667, 0.3762], ["Ga", 0.5, 0.5, 0.3762], ["Ga", 0.6667, 0.8333, 0.3762], ["Ga", 0.5, 0.0, 0.3762], ["Ga", 0.6667, 0.3333, 0.3762], ["Ga", 0.8333, 0.6667, 0.3762], ["Ga", 0.8333, 0.1667, 0.3762], ["N", 0.1667, 0.6667, 0.3625], ["N", 0.3333, 1.0, 0.3625], ["N", 0.1667, 0.1667, 0.3625], ["N", 0.3333, 0.5, 0.3625], ["N", 0.5, 0.8333, 0.3625], ["N", 0.5, 0.3333, 0.3625], ["N", 0.6667, 0.6667, 0.3625], ["N", 0.8333, 1.0, 0.3625], ["N", 0.6667, 0.1667, 0.3625], ["N", 0.8333, 0.5, 0.3625], ["N", 0.0, 0.8333, 0.3625], ["N", 1.0, 0.3333, 0.3625], ["H", 0.3333, 1.0, 0.3408], ["H", 0.1667, 0.1667, 0.3408], ["H", 0.3333, 0.5, 0.3408], ["H", 0.5, 0.8333, 0.3408], ["H", 0.6667, 0.6667, 0.3408], ["H", 0.6667, 0.1667, 0.3408], ["H", 0.8333, 0.5, 0.3408], ["H", 0.0, 0.8333, 0.3408], ["H", 1.0, 0.3333, 0.3408], ["Ga", 0.9964, 0.5022, 0.9997], ["Ga", 0.1676, 0.8302, 0.9977], ["Ga", 0.0023, 0.0027, 0.9988], ["Ga", 0.1672, 0.3327, 0.001], ["Ga", 0.3373, 0.6661, 0.9984], ["Ga", 0.33, 0.163, 0.002], ["Ga", 0.4971, 0.4956, 0.0023], ["Ga", 0.6674, 0.8397, 0.0008], ["Ga", 0.4989, 0.0007, 0.0016], ["Ga", 0.6673, 0.3348, 0.0005], ["Ga", 0.8336, 0.6699, 0.0013], ["Ga", 0.8355, 0.1683, 0.0002], ["N", 0.1684, 0.6648, 0.0126], ["N", 0.3314, 0.9972, 0.0138], ["N", 0.1648, 0.166, 0.0146], ["N", 0.3324, 0.4987, 0.0143], ["N", 0.4991, 0.834, 0.014], ["N", 0.4997, 0.33, 0.0143], ["N", 0.664, 0.6686, 0.0129], ["N", 0.8361, 0.0022, 0.0137], ["N", 0.669, 0.1689, 0.0134], ["N", 0.8317, 0.5023, 0.0145], ["N", 0.0023, 0.836, 0.0125], ["N", 0.0004, 0.336, 0.0129], ["Ga", 0.1673, 0.6667, 0.0544], ["Ga", 0.3325, 0.9989, 0.0553], ["Ga", 0.1659, 0.1664, 0.0557], ["Ga", 0.3327, 0.5002, 0.0555], ["Ga", 0.4993, 0.8327, 0.0554], ["Ga", 0.5002, 0.3326, 0.0558], ["Ga", 0.6666, 0.6672, 0.0553], ["Ga", 0.8344, 0.0005, 0.0552], ["Ga", 0.6674, 0.1672, 0.0553], ["Ga", 0.8335, 0.5002, 0.0556], ["Ga", 0.0014, 0.8345, 0.0547], ["Ga", 0.0002, 0.3341, 0.055], ["N", 0.0, 0.5, 0.0689], ["N", 0.1667, 0.8333, 0.0689], ["N", 0.0, 0.0, 0.0689], ["N", 0.1667, 0.3333, 0.0689], ["N", 0.3333, 0.6667, 0.0689], ["N", 0.3333, 0.1667, 0.0689], ["N", 0.5, 0.5, 0.0689], ["N", 0.6667, 0.8333, 0.0689], ["N", 0.5, 0.0, 0.0689], ["N", 0.6667, 0.3333, 0.0689], ["N", 0.8333, 0.6667, 0.0689], ["N", 0.8333, 0.1667, 0.0689], ["Ga", 0.0, 0.5, 0.1106], ["Ga", 0.1667, 0.8333, 0.1106], ["Ga", 0.0, 0.0, 0.1106], ["Ga", 0.1667, 0.3333, 0.1106], ["Ga", 0.3333, 0.6667, 0.1106], ["Ga", 0.3333, 0.1667, 0.1106], ["Ga", 0.5, 0.5, 0.1106], ["Ga", 0.6667, 0.8333, 0.1106], ["Ga", 0.5, 0.0, 0.1106], ["Ga", 0.6667, 0.3333, 0.1106], ["Ga", 0.8333, 0.6667, 0.1106], ["Ga", 0.8333, 0.1667, 0.1106], ["N", 0.1667, 0.6667, 0.1242], ["N", 0.3333, 1.0, 0.1242], ["N", 0.1667, 0.1667, 0.1242], ["N", 0.3333, 0.5, 0.1242], ["N", 0.5, 0.8333, 0.1242], ["N", 0.5, 0.3333, 0.1242], ["N", 0.6667, 0.6667, 0.1242], ["N", 0.8333, 1.0, 0.1242], ["N", 0.6667, 0.1667, 0.1242], ["N", 0.8333, 0.5, 0.1242], ["N", 0.0, 0.8333, 0.1242], ["N", 1.0, 0.3333, 0.1242], ["Ga", 0.1667, 0.6667, 0.1659], ["Ga", 0.3333, 1.0, 0.1659], ["Ga", 0.1667, 0.1667, 0.1659], ["Ga", 0.3333, 0.5, 0.1659], ["Ga", 0.5, 0.8333, 0.1659], ["Ga", 0.5, 0.3333, 0.1659], ["Ga", 0.6667, 0.6667, 0.1659], ["Ga", 0.8333, 1.0, 0.1659], ["Ga", 0.6667, 0.1667, 0.1659], ["Ga", 0.8333, 0.5, 0.1659], ["Ga", 0.0, 0.8333, 0.1659], ["Ga", 1.0, 0.3333, 0.1659], ["N", 0.0, 0.5, 0.1795], ["N", 0.1667, 0.8333, 0.1795], ["N", 0.0, 0.0, 0.1795], ["N", 0.1667, 0.3333, 0.1795], ["N", 0.3333, 0.6667, 0.1795], ["N", 0.3333, 0.1667, 0.1795], ["N", 0.5, 0.5, 0.1795], ["N", 0.6667, 0.8333, 0.1795], ["N", 0.5, 0.0, 0.1795], ["N", 0.6667, 0.3333, 0.1795], ["N", 0.8333, 0.6667, 0.1795], ["N", 0.8333, 0.1667, 0.1795], ["Ga", 0.0, 0.5, 0.2212], ["Ga", 0.1667, 0.8333, 0.2212], ["Ga", 0.0, 0.0, 0.2212], ["Ga", 0.1667, 0.3333, 0.2212], ["Ga", 0.3333, 0.6667, 0.2212], ["Ga", 0.3333, 0.1667, 0.2212], ["Ga", 0.5, 0.5, 0.2212], ["Ga", 0.6667, 0.8333, 0.2212], ["Ga", 0.5, 0.0, 0.2212], ["Ga", 0.6667, 0.3333, 0.2212], ["Ga", 0.8333, 0.6667, 0.2212], ["Ga", 0.8333, 0.1667, 0.2212], ["N", 0.1667, 0.6667, 0.2348], ["N", 0.3333, 1.0, 0.2348], ["N", 0.1667, 0.1667, 0.2348], ["N", 0.3333, 0.5, 0.2348], ["N", 0.5, 0.8333, 0.2348], ["N", 0.5, 0.3333, 0.2348], ["N", 0.6667, 0.6667, 0.2348], ["N", 0.8333, 1.0, 0.2348], ["N", 0.6667, 0.1667, 0.2348], ["N", 0.8333, 0.5, 0.2348], ["N", 0.0, 0.8333, 0.2348], ["N", 1.0, 0.3333, 0.2348], ["H", 0.3333, 1.0, 0.2565], ["H", 0.1667, 0.1667, 0.2565], ["H", 0.3333, 0.5, 0.2565], ["H", 0.5, 0.8333, 0.2565], ["H", 0.6667, 0.6667, 0.2565], ["H", 0.6667, 0.1667, 0.2565], ["H", 0.8333, 0.5, 0.2565], ["H", 0.0, 0.8333, 0.2565], ["H", 1.0, 0.3333, 0.2565], ["O", 0.0458, 0.1677, 0.7882], ["O", 0.0266, 0.8453, 0.8905], ["O", 0.4996, 0.4269, 0.6874], ["Nb", 0.3509, 0.3643, 0.6607], ["O", 0.3983, 0.02, 0.8818], ["O", 0.2548, 0.1821, 0.686], ["O", 0.0288, 0.3943, 0.6932], ["O", 0.1757, 0.8245, 0.9593], ["O", 0.3133, 0.6788, 0.6366], ["O", 0.1407, 0.0401, 0.8238], ["O", 0.9373, 0.5492, 0.9064], ["Nb", 0.728, 0.0417, 0.7222], ["O", 0.789, 0.66, 0.7244], ["O", 0.843, 0.1266, 0.6357], ["Nb", 0.0205, 0.6883, 0.8773], ["O", 0.0013, 0.1255, 0.8694], ["La", 0.0388, 0.3818, 0.7598], ["La", 0.2198, 0.0899, 0.7753], ["O", 0.3164, 0.5019, 0.6827], ["O", 0.6244, 0.1145, 0.7063], ["O", 0.0065, 0.4858, 0.6396], ["O", 0.4749, 0.478, 0.6337], ["La", 0.9738, 0.6679, 0.802], ["O", 0.68, 0.5274, 0.9137], ["Nb", 0.1544, 0.5098, 0.6671], ["Nb", 0.3721, 0.8435, 0.6606], ["O", 0.6414, 0.8635, 0.7352], ["O", 0.3096, 0.161, 0.963], ["O", 0.0079, 0.0285, 0.9593], ["Nb", 0.1854, 0.3239, 0.8797], ["O", 0.3589, 0.6513, 0.9601], ["O", 0.2372, 0.4718, 0.7923], ["Nb", 0.7743, 0.5029, 0.7389], ["O", 0.0454, 0.3237, 0.9125], ["O", 0.0156, 0.4766, 0.8075], ["Nb", 0.5448, 0.4767, 0.7842], ["O", 0.336, 0.0593, 0.7399], ["O", 0.5244, 0.8562, 0.914], ["Nb", 0.3746, 0.6636, 0.7757], ["O", 0.2083, 0.7529, 0.899], ["La", 0.625, 0.5258, 0.8622], ["O", 0.6862, 0.7638, 0.8813], ["Nb", 0.3322, 0.3168, 0.9403], ["O", 0.1175, 0.8446, 0.7722], ["O", 0.7413, 0.5329, 0.7839], ["O", 0.6515, 0.9874, 0.8627], ["La", 0.8009, 0.2678, 0.6664], ["O", 0.1895, 0.871, 0.6371], ["O", 0.6819, 0.3266, 0.6383], ["Nb", 0.1889, 0.0079, 0.6646], ["O", 0.2263, 0.5234, 0.8701], ["O", 0.1363, 0.6851, 0.8445], ["La", 0.2103, 0.965, 0.9241], ["O", 0.475, 0.4629, 0.9626], ["O", 0.8257, 0.0218, 0.9128], ["Nb", 0.0276, 0.1116, 0.8262], ["O", 0.1837, 0.3662, 0.6396], ["O", 0.5579, 0.5635, 0.8183], ["O", 0.496, 0.9795, 0.6358], ["O", 0.2461, 0.601, 0.7459], ["Nb", 0.7882, 0.9524, 0.871], ["La", 0.2356, 0.8231, 0.7332], ["Nb", 0.6425, 0.0037, 0.9374], ["O", 0.5755, 0.3877, 0.7452], ["O", 0.521, 0.0158, 0.9622], ["O", 0.4121, 0.2993, 0.7925], ["O", 0.4791, 0.8197, 0.6865], ["O", 0.6238, 0.3149, 0.8636], ["O", 0.8391, 0.6788, 0.6343], ["O", 0.8369, 0.0636, 0.6891], ["La", 0.4814, 0.2176, 0.7075], ["O", 0.7723, 0.4193, 0.7041], ["La", 0.5647, 0.6676, 0.9321], ["O", 0.1693, 0.3174, 0.961], ["La", 0.3912, 0.8123, 0.8668], ["O", 0.0629, 0.8875, 0.6905], ["O", 0.6734, 0.845, 0.6333], ["Nb", 0.176, 0.5174, 0.8283], ["O", 0.8694, 0.6319, 0.8507], ["O", 0.1666, 0.1814, 0.9145], ["O", 0.819, 0.6641, 0.9614], ["O", 0.8398, 0.1723, 0.7484], ["La", 0.8963, 0.6569, 0.6746], ["La", 0.1644, 0.5649, 0.9309], ["O", 0.7688, 0.798, 0.6805], ["O", 0.336, 0.9823, 0.6824], ["Nb", 0.5402, 0.194, 0.8926], ["Nb", 0.8049, 0.5163, 0.9399], ["O", 0.8475, 0.9481, 0.8321], ["O", 0.3524, 0.6894, 0.8191], ["O", 0.669, 0.8683, 0.9613], ["O", 0.8449, 0.1604, 0.9598], ["O", 0.9526, 0.5403, 0.7539], ["O", 0.3134, 0.1839, 0.6365], ["O", 0.1185, 0.3212, 0.8381], ["O", 0.972, 0.5093, 0.9607], ["O", 0.4027, 0.8373, 0.7698], ["Nb", 0.827, 0.9478, 0.6555], ["Nb", 0.9867, 0.1566, 0.9349], ["O", 0.6665, 0.1639, 0.914], ["O", 0.3406, 0.4592, 0.9136], ["O", 0.0057, 0.9901, 0.6391], ["O", 0.6839, 0.361, 0.961], ["O", 0.4386, 0.2501, 0.9154], ["La", 0.5563, 0.6591, 0.7058], ["O", 0.3386, 0.3306, 0.8666], ["O", 0.1847, 0.6845, 0.6832], ["O", 0.4974, 0.5969, 0.7607]]}, "structure_after_r2scan": {"lattice_angstrom": [[9.567, 5.524, 0.0], [-9.567, 5.524, 0.0], [0.0, 0.0, 46.973]], "sites_fractional": [["Ga", 0.9986, 0.4989, 0.599], ["Ga", 0.1694, 0.8375, 0.5977], ["Ga", 0.0043, 0.0005, 0.5968], ["Ga", 0.1672, 0.3374, 0.5992], ["Ga", 0.3321, 0.6679, 0.5971], ["Ga", 0.336, 0.1716, 0.5973], ["Ga", 0.5007, 0.4997, 0.5951], ["Ga", 0.6659, 0.832, 0.5944], ["Ga", 0.5027, 0.0013, 0.5966], ["Ga", 0.669, 0.3333, 0.5997], ["Ga", 0.8342, 0.6669, 0.5965], ["Ga", 0.8345, 0.16, 0.5973], ["N", 0.1641, 0.6675, 0.5845], ["N", 0.3363, 0.0042, 0.5839], ["N", 0.1671, 0.171, 0.5843], ["N", 0.332, 0.5019, 0.5836], ["N", 0.4984, 0.8324, 0.583], ["N", 0.5039, 0.3332, 0.5835], ["N", 0.6667, 0.6656, 0.5827], ["N", 0.8373, 0.9971, 0.5825], ["N", 0.6701, 0.166, 0.5841], ["N", 0.8346, 0.499, 0.5841], ["N", 0.0038, 0.8357, 0.5834], ["N", 0.9998, 0.3328, 0.5848], ["Ga", 0.1655, 0.6665, 0.5426], ["Ga", 0.3337, 0.0007, 0.5423], ["Ga", 0.1667, 0.1678, 0.5425], ["Ga", 0.3325, 0.5001, 0.5421], ["Ga", 0.4992, 0.8331, 0.5417], ["Ga", 0.5012, 0.3327, 0.5422], ["Ga", 0.6669, 0.6663, 0.5415], ["Ga", 0.8345, 0.0003, 0.5415], ["Ga", 0.6673, 0.1672, 0.5426], ["Ga", 0.8335, 0.4991, 0.5427], ["Ga", 0.0007, 0.8338, 0.5421], ["Ga", 0.0003, 0.3336, 0.5428], ["N", 0.0, 0.5, 0.5284], ["N", 0.1667, 0.8333, 0.5284], ["N", 0.0, 0.0, 0.5284], ["N", 0.1667, 0.3333, 0.5284], ["N", 0.3333, 0.6667, 0.5284], ["N", 0.3333, 0.1667, 0.5284], ["N", 0.5, 0.5, 0.5284], ["N", 0.6667, 0.8333, 0.5284], ["N", 0.5, 0.0, 0.5284], ["N", 0.6667, 0.3333, 0.5284], ["N", 0.8333, 0.6667, 0.5284], ["N", 0.8333, 0.1667, 0.5284], ["Ga", 0.0, 0.5, 0.4867], ["Ga", 0.1667, 0.8333, 0.4867], ["Ga", 0.0, 0.0, 0.4867], ["Ga", 0.1667, 0.3333, 0.4867], ["Ga", 0.3333, 0.6667, 0.4867], ["Ga", 0.3333, 0.1667, 0.4867], ["Ga", 0.5, 0.5, 0.4867], ["Ga", 0.6667, 0.8333, 0.4867], ["Ga", 0.5, 0.0, 0.4867], ["Ga", 0.6667, 0.3333, 0.4867], ["Ga", 0.8333, 0.6667, 0.4867], ["Ga", 0.8333, 0.1667, 0.4867], ["N", 0.1667, 0.6667, 0.4731], ["N", 0.3333, 1.0, 0.4731], ["N", 0.1667, 0.1667, 0.4731], ["N", 0.3333, 0.5, 0.4731], ["N", 0.5, 0.8333, 0.4731], ["N", 0.5, 0.3333, 0.4731], ["N", 0.6667, 0.6667, 0.4731], ["N", 0.8333, 1.0, 0.4731], ["N", 0.6667, 0.1667, 0.4731], ["N", 0.8333, 0.5, 0.4731], ["N", 0.0, 0.8333, 0.4731], ["N", 1.0, 0.3333, 0.4731], ["Ga", 0.1667, 0.6667, 0.4314], ["Ga", 0.3333, 1.0, 0.4314], ["Ga", 0.1667, 0.1667, 0.4314], ["Ga", 0.3333, 0.5, 0.4314], ["Ga", 0.5, 0.8333, 0.4314], ["Ga", 0.5, 0.3333, 0.4314], ["Ga", 0.6667, 0.6667, 0.4314], ["Ga", 0.8333, 1.0, 0.4314], ["Ga", 0.6667, 0.1667, 0.4314], ["Ga", 0.8333, 0.5, 0.4314], ["Ga", 0.0, 0.8333, 0.4314], ["Ga", 1.0, 0.3333, 0.4314], ["N", 0.0, 0.5, 0.4178], ["N", 0.1667, 0.8333, 0.4178], ["N", 0.0, 0.0, 0.4178], ["N", 0.1667, 0.3333, 0.4178], ["N", 0.3333, 0.6667, 0.4178], ["N", 0.3333, 0.1667, 0.4178], ["N", 0.5, 0.5, 0.4178], ["N", 0.6667, 0.8333, 0.4178], ["N", 0.5, 0.0, 0.4178], ["N", 0.6667, 0.3333, 0.4178], ["N", 0.8333, 0.6667, 0.4178], ["N", 0.8333, 0.1667, 0.4178], ["Ga", 0.0, 0.5, 0.3762], ["Ga", 0.1667, 0.8333, 0.3762], ["Ga", 0.0, 0.0, 0.3762], ["Ga", 0.1667, 0.3333, 0.3762], ["Ga", 0.3333, 0.6667, 0.3762], ["Ga", 0.3333, 0.1667, 0.3762], ["Ga", 0.5, 0.5, 0.3762], ["Ga", 0.6667, 0.8333, 0.3762], ["Ga", 0.5, 0.0, 0.3762], ["Ga", 0.6667, 0.3333, 0.3762], ["Ga", 0.8333, 0.6667, 0.3762], ["Ga", 0.8333, 0.1667, 0.3762], ["N", 0.1667, 0.6667, 0.3625], ["N", 0.3333, 1.0, 0.3625], ["N", 0.1667, 0.1667, 0.3625], ["N", 0.3333, 0.5, 0.3625], ["N", 0.5, 0.8333, 0.3625], ["N", 0.5, 0.3333, 0.3625], ["N", 0.6667, 0.6667, 0.3625], ["N", 0.8333, 1.0, 0.3625], ["N", 0.6667, 0.1667, 0.3625], ["N", 0.8333, 0.5, 0.3625], ["N", 0.0, 0.8333, 0.3625], ["N", 1.0, 0.3333, 0.3625], ["H", 0.3333, 1.0, 0.3408], ["H", 0.1667, 0.1667, 0.3408], ["H", 0.3333, 0.5, 0.3408], ["H", 0.5, 0.8333, 0.3408], ["H", 0.6667, 0.6667, 0.3408], ["H", 0.6667, 0.1667, 0.3408], ["H", 0.8333, 0.5, 0.3408], ["H", 0.0, 0.8333, 0.3408], ["H", 1.0, 0.3333, 0.3408], ["Ga", 0.9959, 0.5018, 0.9995], ["Ga", 0.167, 0.8297, 0.9976], ["Ga", 0.0014, 0.0021, 0.9988], ["Ga", 0.1665, 0.3318, 0.0009], ["Ga", 0.3368, 0.6652, 0.9984], ["Ga", 0.3296, 0.1626, 0.0019], ["Ga", 0.496, 0.4943, 0.0021], ["Ga", 0.6667, 0.839, 0.0006], ["Ga", 0.4984, 1.0, 0.0014], ["Ga", 0.6669, 0.334, 0.0002], ["Ga", 0.8327, 0.6689, 0.0009], ["Ga", 0.8345, 0.1674, 0.0002], ["N", 0.1679, 0.6644, 0.0127], ["N", 0.3311, 0.9968, 0.0138], ["N", 0.1642, 0.1654, 0.0147], ["N", 0.3318, 0.4977, 0.0144], ["N", 0.4988, 0.8335, 0.014], ["N", 0.4996, 0.3295, 0.0143], ["N", 0.6633, 0.6677, 0.0129], ["N", 0.8354, 0.0016, 0.0138], ["N", 0.6684, 0.1682, 0.0134], ["N", 0.8312, 0.5018, 0.0144], ["N", 0.0013, 0.8351, 0.0125], ["N", 0.9997, 0.3354, 0.0129], ["Ga", 0.1672, 0.6667, 0.0544], ["Ga", 0.3325, 0.9988, 0.0552], ["Ga", 0.1658, 0.1663, 0.0556], ["Ga", 0.3326, 0.5001, 0.0555], ["Ga", 0.4993, 0.8328, 0.0553], ["Ga", 0.5002, 0.3325, 0.0557], ["Ga", 0.6664, 0.6672, 0.0552], ["Ga", 0.8342, 0.0004, 0.0552], ["Ga", 0.6672, 0.1671, 0.0552], ["Ga", 0.8334, 0.5003, 0.0555], ["Ga", 0.0011, 0.8343, 0.0545], ["Ga", 0.0001, 0.3341, 0.0549], ["N", 0.0, 0.5, 0.0689], ["N", 0.1667, 0.8333, 0.0689], ["N", 0.0, 0.0, 0.0689], ["N", 0.1667, 0.3333, 0.0689], ["N", 0.3333, 0.6667, 0.0689], ["N", 0.3333, 0.1667, 0.0689], ["N", 0.5, 0.5, 0.0689], ["N", 0.6667, 0.8333, 0.0689], ["N", 0.5, 0.0, 0.0689], ["N", 0.6667, 0.3333, 0.0689], ["N", 0.8333, 0.6667, 0.0689], ["N", 0.8333, 0.1667, 0.0689], ["Ga", 0.0, 0.5, 0.1106], ["Ga", 0.1667, 0.8333, 0.1106], ["Ga", 0.0, 0.0, 0.1106], ["Ga", 0.1667, 0.3333, 0.1106], ["Ga", 0.3333, 0.6667, 0.1106], ["Ga", 0.3333, 0.1667, 0.1106], ["Ga", 0.5, 0.5, 0.1106], ["Ga", 0.6667, 0.8333, 0.1106], ["Ga", 0.5, 0.0, 0.1106], ["Ga", 0.6667, 0.3333, 0.1106], ["Ga", 0.8333, 0.6667, 0.1106], ["Ga", 0.8333, 0.1667, 0.1106], ["N", 0.1667, 0.6667, 0.1242], ["N", 0.3333, 1.0, 0.1242], ["N", 0.1667, 0.1667, 0.1242], ["N", 0.3333, 0.5, 0.1242], ["N", 0.5, 0.8333, 0.1242], ["N", 0.5, 0.3333, 0.1242], ["N", 0.6667, 0.6667, 0.1242], ["N", 0.8333, 1.0, 0.1242], ["N", 0.6667, 0.1667, 0.1242], ["N", 0.8333, 0.5, 0.1242], ["N", 0.0, 0.8333, 0.1242], ["N", 1.0, 0.3333, 0.1242], ["Ga", 0.1667, 0.6667, 0.1659], ["Ga", 0.3333, 1.0, 0.1659], ["Ga", 0.1667, 0.1667, 0.1659], ["Ga", 0.3333, 0.5, 0.1659], ["Ga", 0.5, 0.8333, 0.1659], ["Ga", 0.5, 0.3333, 0.1659], ["Ga", 0.6667, 0.6667, 0.1659], ["Ga", 0.8333, 1.0, 0.1659], ["Ga", 0.6667, 0.1667, 0.1659], ["Ga", 0.8333, 0.5, 0.1659], ["Ga", 0.0, 0.8333, 0.1659], ["Ga", 1.0, 0.3333, 0.1659], ["N", 0.0, 0.5, 0.1795], ["N", 0.1667, 0.8333, 0.1795], ["N", 0.0, 0.0, 0.1795], ["N", 0.1667, 0.3333, 0.1795], ["N", 0.3333, 0.6667, 0.1795], ["N", 0.3333, 0.1667, 0.1795], ["N", 0.5, 0.5, 0.1795], ["N", 0.6667, 0.8333, 0.1795], ["N", 0.5, 0.0, 0.1795], ["N", 0.6667, 0.3333, 0.1795], ["N", 0.8333, 0.6667, 0.1795], ["N", 0.8333, 0.1667, 0.1795], ["Ga", 0.0, 0.5, 0.2212], ["Ga", 0.1667, 0.8333, 0.2212], ["Ga", 0.0, 0.0, 0.2212], ["Ga", 0.1667, 0.3333, 0.2212], ["Ga", 0.3333, 0.6667, 0.2212], ["Ga", 0.3333, 0.1667, 0.2212], ["Ga", 0.5, 0.5, 0.2212], ["Ga", 0.6667, 0.8333, 0.2212], ["Ga", 0.5, 0.0, 0.2212], ["Ga", 0.6667, 0.3333, 0.2212], ["Ga", 0.8333, 0.6667, 0.2212], ["Ga", 0.8333, 0.1667, 0.2212], ["N", 0.1667, 0.6667, 0.2348], ["N", 0.3333, 1.0, 0.2348], ["N", 0.1667, 0.1667, 0.2348], ["N", 0.3333, 0.5, 0.2348], ["N", 0.5, 0.8333, 0.2348], ["N", 0.5, 0.3333, 0.2348], ["N", 0.6667, 0.6667, 0.2348], ["N", 0.8333, 1.0, 0.2348], ["N", 0.6667, 0.1667, 0.2348], ["N", 0.8333, 0.5, 0.2348], ["N", 0.0, 0.8333, 0.2348], ["N", 1.0, 0.3333, 0.2348], ["H", 0.3333, 1.0, 0.2565], ["H", 0.1667, 0.1667, 0.2565], ["H", 0.3333, 0.5, 0.2565], ["H", 0.5, 0.8333, 0.2565], ["H", 0.6667, 0.6667, 0.2565], ["H", 0.6667, 0.1667, 0.2565], ["H", 0.8333, 0.5, 0.2565], ["H", 0.0, 0.8333, 0.2565], ["H", 1.0, 0.3333, 0.2565], ["O", 0.0512, 0.162, 0.7895], ["O", 0.0245, 0.8427, 0.8906], ["O", 0.4984, 0.4259, 0.6869], ["Nb", 0.3499, 0.3643, 0.6603], ["O", 0.3959, 0.0209, 0.8815], ["O", 0.2545, 0.1837, 0.6857], ["O", 0.0264, 0.3933, 0.6921], ["O", 0.172, 0.8226, 0.9592], ["O", 0.312, 0.6792, 0.6365], ["O", 0.1378, 0.0301, 0.8259], ["O", 0.9351, 0.5456, 0.9062], ["Nb", 0.7306, 0.0401, 0.7226], ["O", 0.8036, 0.664, 0.7246], ["O", 0.8424, 0.125, 0.6357], ["Nb", 0.0196, 0.6861, 0.8775], ["O", 0.9983, 0.1184, 0.8704], ["La", 0.0352, 0.3738, 0.7631], ["La", 0.2234, 0.081, 0.7777], ["O", 0.3159, 0.5029, 0.6824], ["O", 0.6248, 0.1129, 0.7072], ["O", 0.0052, 0.4848, 0.6392], ["O", 0.4752, 0.4776, 0.6334], ["La", 0.973, 0.6592, 0.8014], ["O", 0.6795, 0.5226, 0.9135], ["Nb", 0.1538, 0.5102, 0.6666], ["Nb", 0.3696, 0.8439, 0.6607], ["O", 0.6502, 0.8607, 0.7344], ["O", 0.308, 0.1587, 0.9631], ["O", 0.0051, 0.0261, 0.9594], ["Nb", 0.1823, 0.3191, 0.8798], ["O", 0.3554, 0.6483, 0.9603], ["O", 0.2397, 0.4694, 0.7949], ["Nb", 0.771, 0.5007, 0.7393], ["O", 0.0437, 0.3209, 0.9126], ["O", 0.0098, 0.4659, 0.8095], ["Nb", 0.5404, 0.4765, 0.7843], ["O", 0.3388, 0.0608, 0.7407], ["O", 0.5221, 0.8514, 0.9142], ["Nb", 0.3778, 0.6686, 0.7775], ["O", 0.2063, 0.7509, 0.899], ["La", 0.6286, 0.5287, 0.8612], ["O", 0.6826, 0.7586, 0.8817], ["Nb", 0.3292, 0.3139, 0.9401], ["O", 0.1267, 0.8377, 0.7727], ["O", 0.7376, 0.5379, 0.784], ["O", 0.6504, 0.9851, 0.863], ["La", 0.7992, 0.2642, 0.6667], ["O", 0.1912, 0.8714, 0.637], ["O", 0.6823, 0.3235, 0.6379], ["Nb", 0.1893, 0.01, 0.6643], ["O", 0.2307, 0.5219, 0.8702], ["O", 0.1346, 0.6812, 0.8449], ["La", 0.21, 0.9641, 0.924], ["O", 0.4721, 0.4603, 0.9628], ["O", 0.8223, 0.0195, 0.9134], ["Nb", 0.0264, 0.1043, 0.8274], ["O", 0.1841, 0.367, 0.6391], ["O", 0.5493, 0.5642, 0.8183], ["O", 0.4956, 0.9773, 0.6358], ["O", 0.2347, 0.6048, 0.7505], ["Nb", 0.7858, 0.9488, 0.8716], ["La", 0.2516, 0.827, 0.7329], ["Nb", 0.6397, 0.0005, 0.9371], ["O", 0.5704, 0.3949, 0.7446], ["O", 0.5184, 0.0119, 0.9622], ["O", 0.4142, 0.2976, 0.7928], ["O", 0.4705, 0.8156, 0.6876], ["O", 0.6199, 0.3129, 0.8633], ["O", 0.8434, 0.6798, 0.6344], ["O", 0.8371, 0.0624, 0.6891], ["La", 0.4822, 0.2195, 0.7078], ["O", 0.7668, 0.4163, 0.7042], ["La", 0.5685, 0.665, 0.9321], ["O", 0.1659, 0.3162, 0.9611], ["La", 0.3902, 0.8133, 0.8665], ["O", 0.059, 0.8903, 0.6892], ["O", 0.6758, 0.8445, 0.6333], ["Nb", 0.1748, 0.5144, 0.8293], ["O", 0.8691, 0.6295, 0.8505], ["O", 0.1631, 0.1778, 0.9151], ["O", 0.8149, 0.6606, 0.9612], ["O", 0.8446, 0.1662, 0.7492], ["La", 0.902, 0.6546, 0.6745], ["La", 0.1654, 0.5646, 0.9308], ["O", 0.7682, 0.7957, 0.6803], ["O", 0.3352, 0.9833, 0.6825], ["Nb", 0.5385, 0.1939, 0.8925], ["Nb", 0.8042, 0.5132, 0.9399], ["O", 0.8439, 0.9446, 0.8327], ["O", 0.3509, 0.6954, 0.8195], ["O", 0.6681, 0.8654, 0.9612], ["O", 0.8426, 0.1597, 0.96], ["O", 0.9378, 0.5194, 0.7562], ["O", 0.3145, 0.1844, 0.6362], ["O", 0.1094, 0.3148, 0.8393], ["O", 0.9719, 0.509, 0.9606], ["O", 0.4256, 0.845, 0.7683], ["Nb", 0.8287, 0.9466, 0.6558], ["Nb", 0.9842, 0.1553, 0.9354], ["O", 0.6633, 0.1596, 0.9137], ["O", 0.343, 0.4573, 0.9137], ["O", 0.008, 0.9927, 0.6385], ["O", 0.6834, 0.3576, 0.9609], ["O", 0.4353, 0.247, 0.9157], ["La", 0.5562, 0.6578, 0.7057], ["O", 0.3306, 0.3185, 0.8667], ["O", 0.1805, 0.6847, 0.6828], ["O", 0.4893, 0.5938, 0.7606]]}, "definitions": "The barrier for holes is the channel's valence edge less the insulator's, and that for electrons is the insulator's conduction edge less the channel's. By our own rule, the glass's valence edge passes over one filled level for every 20 anions, which in oxides usually puts it 0.2 to 0.7 eV under the highest, and with nitrogen can put it further. Its conduction edge passes over up to as many empty levels that are spread over fewer than ten atoms.", "run_times": ["r²SCAN and HSE06 on the channel's crystal (4 atoms): 11 s on 16 vCPUs (Intel Xeon).", "melt, quench and vibrations of the glass with PET-MAD, 6 runs (93 atoms): 1,845 to 2,363 s each on 4 vCPUs (AMD EPYC).", "r²SCAN relaxation of the glass in the DFT code, 6 runs (93 atoms): 279 to 1,120 s each on 16 vCPUs (Intel Xeon).", "levels of the glass in the DFT code, once with HSE06 and twice with dielectric-dependent PBE0, 6 runs (93 atoms): 301 to 709 s each on 16 vCPUs (Intel Xeon).", "melt and quench of the insulator on the channel with PET-MAD, 10 runs (276 atoms): 836 to 1,440 s each on 16 vCPUs (AMD EPYC, Intel Xeon).", "r²SCAN relaxation of the stack in the DFT code, 10 runs (366 atoms): 447 to 1,563 s each on 16 vCPUs (AMD EPYC, Intel Xeon)."]}